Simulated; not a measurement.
{"formula": "Hf2Co", "space_group": "Fd-3m", "property": "phonon spectrum", "method": {"name": "harmonic phonons by finite displacements in r²SCAN", "program": "Our DFT code for the forces and phonopy 4.13 for the interpolation, with our own scripts for the force constants and sums", "known_error": "In our tests of r²SCAN, 11 of 136 crystals with a measured structure had an imaginary mode, and in 7 crystals whose lowest mode was at 20i to 73i cm⁻¹, VASP's lay within 9 cm⁻¹ of it."}, "notes": ["The force constants are from frozen waves at 3 distinct wavevectors, on a superlattice that is at least 16 Å across.", "The electrons are smeared by 0.15 eV, which weakens any anomaly that comes from the Fermi surface.", "The zone's boundary is listed only where a wave doubles the cell.", "In a metal an imaginary mode can depend on the functional: in our test on a compound without moments, one of about 70i cm⁻¹ in r²SCAN was a real 75 in PBEsol.", "The k-points can move a metal's low modes far: in our tests a denser mesh raised one by half in one metal, and made a large imaginary one real in another.", "The dispersion's lines are in the reciprocal axes of the conventional cell, and run from Γ up to the wave that doubles the primitive cell. A point with * is interpolated, which is least sure for the lowest branches, and can make a real mode imaginary.", "A negative frequency is an imaginary one.", "The values leave out spin–orbit coupling.", "The remaining notes are on the crystal's structure and ground state.", "A real form can lie above another if it is made at high pressure or temperature. DFT can also misrank two forms, as r²SCAN puts rutile above anatase, and hcp Co above bcc.", "r²SCAN puts the magnetic metals Cr, Fe and Co too low in energy beside many of their compounds, so one that has been made can seem unstable, most of all where that element is among its competing phases."], "caution": "Some of these results are doubtful; see the notes after them.", "structure": {"origin_choice": 2, "cell": {"a": 11.963}, "sites": [["Hf", "16c", 0, 0, 0], ["Hf", "48f", 0.4372, 0.125, 0.125], ["Co", "32e", 0.2223, 0.2223, 0.2223]], "relaxed_in": "r²SCAN", "starting_structure": "a calculated one from the Materials Project"}, "values": {"has_imaginary_modes": true, "most_imaginary_frequency_cm-1": -41, "most_imaginary_at": "Γ", "highest_frequency_cm-1": 202, "optical_frequencies_at_gamma_cm-1": [-41, -33, -33, -33, 59, 59, 76, 76, 76, 81, 81, 81, 91, 91, 95, 95, 95, 101, 101, 101, 116, 116, 116, 121, 121, 121, 126, 126, 126, 127, 127, 137, 137, 137, 138, 140, 140, 140, 140, 140, 140, 145, 146, 154, 154, 154, 156, 156, 156, 157, 157, 159, 159, 159, 161, 161, 161, 163, 163, 163, 170, 175, 175, 175, 177, 177, 185, 185, 185], "frequencies_at_zone_boundary_cm-1": {"X": [-33, -33, -6, -6, 50, 50, 64, 64, 65, 65, 76, 76, 84, 84, 90, 90, 90, 90, 96, 96, 97, 97, 107, 107, 113, 113, 114, 114, 115, 115, 120, 120, 124, 124, 130, 130, 133, 133, 134, 134, 138, 138, 143, 143, 143, 143, 147, 147, 148, 148, 149, 149, 153, 153, 157, 157, 161, 161, 163, 163, 165, 165, 170, 170, 173, 173, 176, 176, 192, 192, 198, 198], "L": [-32, -32, -21, 36, 44, 44, 51, 51, 78, 80, 83, 83, 84, 85, 85, 86, 88, 91, 91, 93, 94, 94, 102, 102, 111, 111, 113, 113, 117, 122, 122, 124, 125, 129, 129, 132, 133, 133, 134, 134, 140, 144, 144, 144, 145, 145, 145, 145, 151, 151, 151, 152, 154, 155, 160, 160, 160, 160, 165, 165, 166, 169, 169, 170, 170, 175, 178, 178, 178, 187, 187, 202]}, "dispersion_cm-1": {"(ζ, 0, 0)": {"ζ = 0": [-41, -33, -33, -33, 0, 0, 0, 59, 59, 76, 76, 76, 81, 81, 81, 91, 91, 95, 95, 95, 101, 101, 101, 116, 116, 116, 121, 121, 121, 126, 126, 126, 127, 127, 137, 137, 137, 139, 140, 140, 140, 140, 140, 140, 145, 146, 154, 154, 154, 156, 156, 156, 157, 157, 159, 159, 159, 161, 161, 161, 163, 163, 163, 170, 175, 175, 175, 177, 177, 186, 186, 186], "ζ = 1/2*": [-31, -31, -31, -18, 28, 28, 56, 60, 67, 75, 78, 78, 80, 80, 85, 89, 89, 91, 91, 92, 95, 95, 101, 114, 117, 117, 117, 120, 120, 122, 127, 127, 129, 129, 130, 132, 132, 133, 135, 138, 138, 138, 142, 142, 142, 146, 148, 148, 148, 153, 155, 155, 155, 156, 157, 160, 160, 160, 163, 165, 166, 166, 167, 167, 173, 174, 174, 174, 187, 189, 189, 194], "ζ = 1": [-33, -33, -6, -6, 50, 50, 64, 64, 65, 65, 76, 76, 84, 84, 90, 90, 90, 90, 96, 96, 97, 97, 107, 107, 113, 113, 114, 114, 115, 115, 120, 120, 124, 124, 130, 130, 133, 133, 134, 134, 138, 138, 143, 143, 143, 143, 147, 147, 148, 148, 149, 149, 153, 153, 157, 157, 161, 161, 163, 163, 165, 165, 170, 170, 173, 173, 176, 176, 192, 192, 198, 198]}, "(ζ, ζ, 0)": {"ζ = 0": [-41, -33, -33, -33, 0, 0, 0, 59, 59, 76, 76, 76, 81, 81, 81, 91, 91, 95, 95, 95, 101, 101, 101, 116, 116, 116, 121, 121, 121, 126, 126, 126, 127, 127, 137, 137, 137, 139, 140, 140, 140, 140, 140, 140, 145, 146, 154, 154, 154, 156, 156, 156, 157, 157, 159, 159, 159, 161, 161, 161, 163, 163, 163, 170, 175, 175, 175, 177, 177, 186, 186, 186], "ζ = 1/2*": [-33, -30, -18, 20, 40, 40, 57, 62, 68, 75, 76, 81, 82, 83, 86, 87, 87, 90, 94, 94, 97, 98, 101, 107, 115, 115, 115, 116, 118, 119, 122, 126, 127, 128, 129, 129, 133, 133, 133, 135, 136, 139, 141, 141, 142, 142, 145, 149, 149, 151, 152, 154, 156, 157, 158, 159, 162, 164, 164, 164, 167, 169, 169, 170, 171, 173, 176, 176, 183, 188, 189, 200], "ζ = 1": [-33, -33, -6, -6, 50, 50, 64, 64, 65, 65, 76, 76, 84, 84, 90, 90, 90, 90, 96, 96, 97, 97, 107, 107, 113, 113, 114, 114, 115, 115, 120, 120, 124, 124, 130, 130, 133, 133, 134, 134, 138, 138, 143, 143, 143, 143, 147, 147, 148, 148, 149, 149, 153, 153, 157, 157, 161, 161, 163, 163, 165, 165, 170, 170, 173, 173, 176, 176, 192, 192, 198, 198]}, "(ζ, ζ, ζ)": {"ζ = 0": [-41, -33, -33, -33, 0, 0, 0, 59, 59, 76, 76, 76, 81, 81, 81, 91, 91, 95, 95, 95, 101, 101, 101, 116, 116, 116, 121, 121, 121, 126, 126, 126, 127, 127, 137, 137, 137, 139, 140, 140, 140, 140, 140, 140, 145, 146, 154, 154, 154, 156, 156, 156, 157, 157, 159, 159, 159, 161, 161, 161, 163, 163, 163, 170, 175, 175, 175, 177, 177, 186, 186, 186], "ζ = 1/4*": [-33, -32, -32, -9, 25, 25, 47, 60, 60, 77, 79, 79, 82, 85, 85, 87, 89, 89, 91, 91, 96, 101, 101, 113, 115, 115, 118, 118, 120, 127, 127, 130, 130, 130, 130, 132, 132, 132, 136, 137, 140, 141, 141, 142, 142, 146, 149, 149, 152, 153, 153, 154, 157, 158, 159, 159, 161, 161, 162, 162, 163, 166, 166, 171, 173, 173, 177, 177, 179, 186, 186, 194], "ζ = 1/2": [-32, -32, -21, 36, 44, 44, 51, 51, 78, 80, 83, 83, 84, 85, 85, 86, 88, 91, 91, 93, 94, 94, 102, 102, 111, 111, 113, 113, 117, 122, 122, 124, 125, 129, 129, 132, 133, 133, 134, 134, 140, 144, 144, 144, 145, 145, 145, 145, 151, 151, 151, 152, 154, 155, 160, 160, 160, 160, 165, 165, 166, 169, 169, 170, 170, 175, 178, 178, 178, 187, 187, 202]}}, "density_of_states": {"bin_width_cm-1": 20, "percent_of_modes": [1, 2, 4, 6, 14, 11, 18, 19, 17, 5, 1], "percent_imaginary": 4.4}, "mean_frequency_cm-1": null, "zero_point_energy_meV_per_atom": null, "vibrational_entropy_J_per_K_mol_atoms": null, "isochoric_heat_capacity_J_per_K_mol_atoms": null}, "ground_state": {"method": "r²SCAN", "program": "our DFT code", "energy_above_hull_meV_per_atom": 85, "magnetic_order": "none"}, "notes_on_the_results": {"notes": ["The imaginary modes weren't calculated again with more k-points, although too few can make one where the bands are steep.", "There are imaginary modes at 3 of the 3 wavevectors that were calculated. The lowest calculated mode is 41i cm⁻¹ at Γ. It has 77% of its kinetic energy on Hf and 23% on Co. Hf moves furthest. So the crystal, as calculated, would distort at 0 K, unless zero-point motion prevents it. Heat can make such a structure stable, which harmonic phonons can't show.", "The sums over the modes don't count as values, since they need every mode to be real. With every imaginary mode, which is 4.4% of all, taken as a real one of the same size, the sums over the zone give a mean frequency of 123 cm⁻¹, a zero-point energy of 22.9 meV per atom, and at 298 K an entropy of 40.9 and a heat capacity of 24.1 J/(K·mol of atoms).", "The remaining notes are on the crystal's structure and ground state.", "Another structure of this formula, one built by analogy in space group I4/mcm, lies 14 meV per atom below the crystal."]}, "run_times": {"this_property": ["Our DFT code, r²SCAN single point (24 atoms, 6×6×6 k-mesh): 89 s on 4 vCPUs (Intel Xeon).", "Our DFT code, r²SCAN single point, 21 runs: from 1.9 min (24 atoms, 6×6×6 k-mesh) to 17 min (48 atoms, 108 k-points) on 16 vCPUs, summing to 2.7 h.", "phonopy, phonon spectrum and thermal properties from given force constants (24 atoms): 4 s on 4 vCPUs (AMD EPYC).", "phonopy, phonon density of states from given force constants (24 atoms): 2 s on 4 vCPUs (AMD EPYC).", "phonopy, phonon dispersion from given force constants (24 atoms): 2 s on 4 vCPUs (AMD EPYC).", "Together these used 44 vCPU-hours."]}}